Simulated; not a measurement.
{"formula": "TlBiW2O8", "space_group": "C2/c", "property": "spin–orbit splittings at the band edges", "method": {"name": "r²SCAN with spin–orbit coupling", "program": "dft", "known_error": "In our tests on 11 semiconductors with no atom heavier than tellurium, r²SCAN's split-off energies were typically 5% under the measured ones (in Carrier and Wei, arXiv:cond-mat/0403409), while its gaps are usually too narrow, and its spin splittings have had only one test against measurement (Sakano et al., arXiv:1205.3005)."}, "notes": ["The bands, and so the gap, were made self-consistent with spin–orbit coupling, with no atom moved.", "The crystal has an inversion, which with time reversal keeps every level twofold, so no band's spins are split.", "Coordinates of k are in the reciprocal axes of the conventional cell.", "The remaining notes are on the crystal's structure and ground state.", "With spin–orbit coupling a gap in r²SCAN is usually too narrow, so it needn't be nearer the real one than the gap without."], "structure": {"cell": {"a": 10.852, "b": 10.708, "c": 7.619, "beta": 130.9}, "sites": [["Tl", "4e", 0, 0.2087, 0.25], ["Bi", "4e", 0, 0.7779, 0.25], ["W", "8f", 0.194, 0.4993, 0.7315], ["O", "8f", 0.0218, 0.3948, 0.9737], ["O", "8f", 0.1317, 0.0803, 0.6904], ["O", "8f", 0.1889, 0.4323, 0.4404], ["O", "8f", 0.2256, 0.1545, 0.1348]], "relaxed_in": "r²SCAN", "starting_structure": "a calculated one from the Materials Project"}, "values": {"r²SCAN_gap_without_the_coupling_eV": 3.02, "r²SCAN_gap_with_the_coupling_eV": 2.82, "valence_top_at": "near k = (0, 0.52, 0)", "conduction_bottom_at": "zone-boundary point k = (0.5, 0.5, 0)", "valence_spin_splitting_meV": 0, "valence_spin_splitting_coefficient_α_eV_Å": 0, "conduction_spin_splitting_meV": 0, "conduction_spin_splitting_coefficient_α_eV_Å": 0}, "ground_state": {"method": "r²SCAN", "program": "dft", "energy_above_hull_meV_per_atom": 0, "magnetic_order": "none"}, "notes_on_the_results": {"notes": ["Without the coupling, neither edge is a threefold level that lies clear of the other bands, so no split-off energy is given.", "The remaining notes are on the crystal's structure and ground state.", "Without spin–orbit coupling, a wide gap in r²SCAN of an oxide of Bi is typically within about 10% of the measured edge of absorption."]}, "run_times": {"this_property": ["r²SCAN+SOC single point with band energies (24 atoms, 3×3×3 k-mesh, with a search for the band edges over many further k-points): 30 s on 16 vCPUs (Intel Xeon)."]}}